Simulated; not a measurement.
{"formula": "Fe4Ni15Ir", "space_group": "P4/mmm", "property": "magnetocrystalline anisotropy and orbital moments", "method": {"name": "r²SCAN with spin–orbit coupling, in the projected form, by second variation, summed by tetrahedra", "program": "dft", "known_error": "On 20 ferromagnetic metals in our tests, given their measured structures and orders, it had the measured easy direction for 16 and the anisotropy constant within a factor of two for 10, but another order can reverse its sign. r²SCAN has no unique form for spins that can tilt. On 60 random magnets with small cells, in the DFT code but with smearing, older PAW data and coarser k-meshes, the spin–orbit part in its multicollinear form, which we trust less, differed from the projected form's by a median of 21%, and had the other sign for 6. In the projected form, second variation came within 10% of self-consistent runs for 56 of the 58 of those that had both."}, "notes": ["With so heavy an element, second variation can be a third off a self-consistent result.", "The anisotropy is for 0 K, and includes the dipolar energy. We haven't tested the orbital moments against measurements.", "An element's sites are numbered as they come in the structure.", "The remaining notes are on the crystal's structure and ground state.", "r²SCAN puts the magnetic metals Cr, Fe and Co too low in energy beside many of their compounds, so one that has been made can seem unstable, most of all where that element is among its competing phases.", "The magnetic orders were compared without spin–orbit coupling, which is strong on Ir, and can change which is lowest.", "r²SCAN can give a metal moments that are too large, or that the real one lacks, and can choose the wrong order."], "structure": {"cell": {"a": 3.531, "c": 17.675}, "sites": [["Fe", "2g", 0, 0, 0.2037], ["Fe", "2g", 0, 0, 0.4011], ["Ni", "1c", 0.5, 0.5, 0], ["Ni", "2e", 0, 0.5, 0.5], ["Ni", "2h", 0.5, 0.5, 0.2029], ["Ni", "2h", 0.5, 0.5, 0.4011], ["Ni", "4i", 0, 0.5, 0.1043], ["Ni", "4i", 0, 0.5, 0.3022], ["Ir", "1a", 0, 0, 0]], "relaxed_in": "r²SCAN", "starting_structure": "a calculated one from the Alexandria database"}, "values": {"anisotropy_constant_MJ_per_m3": -3.13, "anisotropy_energy_meV_per_magnetic_atom": -0.23, "easy_plane_at_right_angles_to": "c", "direction_is_clear_of_the_k_point_error": true, "field_that_turns_it_out_of_the_plane_T": 6.0, "spin_magnetisation_T": 1.3, "orbital_moments_μB": {"spins along c": {"Fe1": 0.05, "Fe2": 0.053, "Ni1": 0.044, "Ni2": 0.044, "Ni3": 0.045, "Ni4": 0.045, "Ni5": 0.051, "Ni6": 0.045, "Ir": 0.181}, "spins along [110]": {"Fe1": 0.055, "Fe2": 0.053, "Ni1": 0.065, "Ni2": 0.045, "Ni3": 0.053, "Ni4": 0.043, "Ni5": 0.04, "Ni6": 0.044, "Ir": 0.219}}}, "ground_state": {"method": "r²SCAN", "program": "dft", "energy_above_hull_meV_per_atom": 16, "magnetic_order": "ferromagnetic"}, "notes_on_the_results": {"notes": ["Spin–orbit coupling is added to the collinear state by second variation. In r²SCAN the spin moments within atomic spheres are Fe1 3.18, Fe2 3.20, Ni1 0.83, Ni2 0.82, Ni3 0.85, Ni4 0.80, Ni5 0.86, Ni6 0.81, Ir 0.78 μB. The magnetic atoms are taken to be those of Fe1, Fe2, Ni1, Ni2, Ni3, Ni4, Ni5 and Ni6.", "The spins lie in the plane at right angles to c. Along c they cost 0.226 meV per magnetic atom more, so K = −3.13 MJ/m³, to within about 0.35 from the k-points and how they are summed.", "In meV per magnetic atom, the energy along [110] less that along c is made of −0.174 from spin–orbit coupling in second variation with smearing, −0.050 from removing the smearing and −0.002 from the dipolar fields between the atoms (without a sample's shape). Half the change in each element's spin–orbit energy is Fe −0.010, Ni +0.004, Ir −0.093. That splits what two elements cause together equally between them, and would add up to the first part if second order were exact. Here the shares add up to −0.099, which is far from it, so they are at best a rough guide to which element causes the anisotropy.", "Orbital moments are means over a site's atoms, projected on orthogonalised (Löwdin) atomic orbitals, in second variation, and positive where parallel to the atom's spin.", "As a magnet it has no easy axis, and so no magnetic hardness.", "The dipolar part is summed over the spin density of the run without spin–orbit coupling. It leaves out each atom's field on itself, taking an atom to be all the points that lie nearest to it.", "In its projected form, r²SCAN sees the spin density only along the direction that is being tested, so a tilt of the spins away from that direction has no exchange field.", "The finest k-mesh has 9,801 points. The directions' energies are summed on it by tetrahedra, which have no smearing but converge more slowly with the k-mesh. The density, the spin and orbital moments and the elements' shares have a Gaussian smearing of 0.1 eV. The PAW data and the cutoff, of 627 eV, are the defaults of the DFT code."]}, "run_times": {"this_property": ["r²SCAN single point (20 atoms, 363 k-points, spin-polarised): 55 s on 8 vCPUs (Intel Xeon).", "NumPy and SciPy, dipolar sum over the spin density: 12 s on 8 vCPUs (Intel Xeon).", "r²SCAN single point with force-theorem magnetic anisotropy, continued from the converged state, 2 runs (20 atoms, 363 k-points, spin-polarised): 13 min (2,904-point k-mesh for the non-self-consistent bands) and 22 min (9,801-point k-mesh for the non-self-consistent bands) on 8 vCPUs (Intel Xeon).", "Together these used 4.8 vCPU-hours."]}}